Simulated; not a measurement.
{"what": "The least recoil energy that knocks F off a surface, as in sputtering and in the ion step of plasma atomic layer etching", "surface": "Si(110), with one H on each top Si atom, then modified (added HF: 6 in the cell, or 4.8 per nm²)", "kick": "It's given to the F atom, along the outward normal.", "series": "Other records change the material, its ending, the modifier, its coverage, the kicked atoms or the angle.", "method": "Born–Oppenheimer molecular dynamics in plane-wave PAW DFT, with r²SCAN in VASP, a cutoff of 400 eV and no dipole correction. It has a shifted 2×2 mesh, Gaussian smearing of 0.08 eV, whose free energy it follows, and the PAW files F, H and Si.", "search": "The kicked atoms are given one common velocity, and the rest start still, at 0 K. Velocity Verlet moves them on VASP's forces, with no thermostat and a time step that keeps each move under about 0.1 Å. As bonds stretch, the electrons are solved again from spin-polarised starts, and a lower state is taken. A trial near the threshold then goes back to about where that state became the lower. The energy that it still gains is added to the outward motion of the kicked atoms and their ligands. A trial ends once the leading atom has turned back, or has come clear, with whatever it carries, by 2.5 Å more than the covalent radii's sum and at least 4 Å, or by 0.8 Å less once it's over the whole slab and pulled by under 0.2 eV/Å. One that does neither in 1.6 ps or 700 steps, or that nears the slab's next image, counts as not leaving. One that is clear counts as leaving if it has energy to spare. That is its kinetic energy along the normal, less the binding that remains and the numerical drift of the total energy, of which a hot molecule, or one with atoms that weren't kicked, is charged only its rise's share. The binding comes from the slab and the fragment calculated apart, each neutral and as it stands. Kicks are tried until one that takes it off and one that doesn't lie within 6%. That assumes that a stronger kick never does less, which can fail where the atom runs into others or can take them with it. Where that seemed likely, a weaker kick was tried too.", "limits": "This is one site and one direction, and counts only the first flight. What leaves is taken to be neutral, and the electrons stay in their lowest state that was found. Their total spin is free to change, which a real flight may be too quick for, and would then cost more. There are no vibrations, which would spread the threshold, and no spin–orbit coupling, which would lower it for a heavy open-shell atom. It isn't the ion energy at which sputtering begins, since an ion passes on only part of its energy, and that has to be turned outwards.", "check_against_measurements": "Three thresholds in r²SCAN were checked against electron-beam damage. A threshold's largest part is the energy to free an atom, which was checked by 24 elements' cohesive energies, without zero-point or spin–orbit terms. In r²SCAN those are a mean of 0.36 eV (6%) off, and the differences between elements 0.51 eV (25%), of which 94% have the right sign. The three thresholds meet the marks that were set beforehand, but those differences miss theirs, of 20%, so a comparison between elemental solids is rough. Its bonds to other elements weren't checked.", "slab": "F₆H₃₀Si₆₀, over 125 Å². The slab was cut from the bulk crystal, with 5 atomic layers and an H-capped back. The lowest layer and its H are held. The modified layer is the lowest, in r²SCAN+rVV10 in our DFT code, of those that learned potentials proposed after 13,684 trial structures. A plasma leaves a layer that is less ordered, and often thicker. Its lattice is r²SCAN+rVV10's, from our DFT code. Its free atoms were relaxed in r²SCAN in VASP, to a largest force of 0.04 eV/Å.", "threshold_in_r²SCAN": {"eV": 8.13, "between_eV": [8.129, 8.576], "found": "where the spare energy vanishes, by interpolation", "the_F_leaves_just_above_it_as": "F", "ratio_to_the_frozen_removal_energy": 1.21}, "the_kicked_atoms": {"about": "In r²SCAN, before the kick. Bonds are judged by distance, up to 1.25 times the covalent radii's sum, but none is counted between a compound's cations, and only one for an H on a non-metal. Bader's charges scatter by about 0.1 e between like atoms, and divide a bond between the host's own atoms unreliably.", "kicked_mass_Da": 19.0, "depth_of_the_F_under_the_highest_atom_Å": 0.0, "bonds_to_the_rest_Å": {"F–Si": [1.59]}, "Bader_charges_e": {"the_kicked_F": -0.83, "mean_of_the_atoms_that_hold_it": {"Si": 2.15}}, "the_slab's_gap_on_these_k_points_eV": 2.22}, "frozen_removal_energy": {"about": "The energy to take the kicked atoms far away with every atom frozen, theirs and the slab's, as single points on the r²SCAN structure. The slab and the free atoms are each neutral, and each the lowest that a few starting spins led to. The other methods start from r²SCAN's electronic states, and only rVV10 has long-range dispersion. Nothing relaxes, so it's more than a desorption energy.", "eV": {"r²SCAN": 6.7, "r²SCAN+rVV10": 6.74, "PBEsol": 7.0, "RPBE": 6.37, "HSE06": 6.56}, "the_methods": "agree that it costs energy", "spread_eV": 0.62, "spread_%_of_r²SCAN's": 9.3, "moments_in_r²SCAN_μB": {"free F": 1, "the slab that is left": 1.0}}, "trials_in_r²SCAN": [{"kick_eV": 6.91, "outcome": "the F turned back", "after_fs": 129, "steps_calculated": 88, "highest_rise_Å": 2.06, "drift_of_the_total_energy_%_of_the_kick": 3.0}, {"kick_eV": 8.129, "outcome": "F comes clear, but would fall back", "after_fs": 82, "steps_calculated": 62, "highest_rise_Å": 3.58, "kinetic_energy_along_the_normal_eV": 0.61, "binding_that_remains_eV": 0.52, "spare_eV": 0.0, "gained_by_changes_of_spin_state_eV": 0.03, "drift_of_the_total_energy_%_of_the_kick": 1.1}, {"kick_eV": 8.576, "outcome": "F leaves", "after_fs": 67, "steps_calculated": 50, "highest_rise_Å": 3.5, "kinetic_energy_along_the_normal_eV": 1.27, "binding_that_remains_eV": 0.53, "spare_eV": 0.67, "gained_by_changes_of_spin_state_eV": 0.02, "drift_of_the_total_energy_%_of_the_kick": 0.8}, {"kick_eV": 9.686, "outcome": "F leaves", "after_fs": 51, "steps_calculated": 41, "highest_rise_Å": 3.36, "kinetic_energy_along_the_normal_eV": 2.71, "binding_that_remains_eV": 0.52, "spare_eV": 2.12, "gained_by_changes_of_spin_state_eV": 0.02, "drift_of_the_total_energy_%_of_the_kick": 0.7}], "the_slowest_flight_that_left": {"about": "In r²SCAN, after the kick of 8.576 eV. The rise, the kinetic energy and the pull are along the normal, for the centre of mass of the kicked atoms with any ligands that hung on them, less any that have broken away. Their moment is that within the PAW spheres, which hold only part of it.", "columns": ["fs", "rise_Å", "kinetic_energy_eV", "the_cell's_potential_energy_eV", "pull_back_eV_per_Å", "moment_μB"], "rows": [[6.0, 0.54, 6.77, 1.77, 4.47, 0.0], [13.03, 1.07, 4.6, 3.69, 3.58, 0.0], [20.03, 1.5, 3.25, 4.81, 2.61, 0.0], [30.53, 2.05, 2.22, 5.74, 1.34, 0.43], [41.03, 2.52, 1.74, 6.29, 0.78, 0.52], [54.53, 3.05, 1.43, 6.63, 0.46, 0.56]], "hardest_pull_eV_per_Å": 4.55, "at_a_rise_of_Å": 0.45, "as_F_comes_clear": {"angle_from_the_normal_deg": 18, "kinetic_energy_of_its_sideways_motion_eV": 0.14, "kinetic_energy_of_the_slab_eV": 0.54, "largest_move_of_an_atom_of_the_slab_Å": 0.77}}, "least_energy_of_a_particle_that_could_give_the_kick": {"about": "By the kinematics of one elastic head-on collision, from the r²SCAN threshold. They hold only for one direct hit from behind the atom, as by an electron that has crossed a thin foil, and aren't thresholds for a plasma's ions.", "an_ion_eV": {"He": 14.1, "Ne": 8.14, "Ar": 9.3, "Kr": 13.5, "Xe": 18.4}, "an_electron_keV": 66.1}, "tests_of_the_method": {"The frozen removal energy in r²SCAN on a Γ-centred 3×3 mesh": {"eV": 6.71, "difference_eV": 0.0, "difference_%": 0.0}, "The frozen removal energy in r²SCAN with harder or semicore PAW files at 600 eV": {"eV": 6.72, "difference_eV": 0.01, "difference_%": 0.2}}, "structure": {"about": "In Å, with atoms counted from 0.", "cell": [[11.531, 0.0, 0.0], [0.0, 10.872, 0.0], [0.0, 0.0, 26.0]], "symbols": ["Si", "Si", "Si", "Si", "Si", "Si", "Si", "Si", "Si", "Si", "Si", "Si", "H", "H", "H", "H", "H", "H", "H", "H", "H", "H", "H", "H", "Si", "Si", "Si", "Si", "Si", "Si", "Si", "Si", "Si", "Si", "Si", "Si", "Si", "Si", "Si", "Si", "Si", "Si", "Si", "Si", "F", "H", "H", "H", "H", "H", "H", "H", "F", "Si", "Si", "Si", "Si", "Si", "Si", "Si", "Si", "Si", "Si", "Si", "Si", "Si", "Si", "Si", "Si", "Si", "Si", "H", "H", "H", "H", "H", "Si", "Si", "Si", "Si", "H", "H", "F", "Si", "Si", "Si", "Si", "Si", "Si", "F", "H", "H", "F", "H", "H", "F"], "positions": [[9.609, 4.077, 3.214], [9.609, 9.513, 3.214], [1.922, 4.077, 3.214], [1.922, 9.513, 3.214], [5.766, 4.077, 3.214], [5.766, 9.513, 3.214], [7.687, 0.0, 3.214], [7.687, 5.436, 3.214], [0.0, 0.0, 3.214], [0.0, 5.436, 3.214], [3.844, 0.0, 3.214], [3.844, 5.436, 3.214], [9.609, 3.203, 2.0], [9.609, 8.639, 2.0], [1.922, 3.203, 2.0], [1.922, 8.639, 2.0], [5.766, 3.203, 2.0], [5.766, 8.639, 2.0], [7.687, 0.874, 2.0], [7.687, 6.31, 2.0], [0.0, 0.874, 2.0], [0.0, 6.31, 2.0], [3.844, 0.874, 2.0], [3.844, 6.31, 2.0], [0.003, 6.804, 5.108], [3.848, 6.794, 5.126], [7.685, 6.791, 5.137], [9.603, 2.716, 5.12], [1.933, 2.716, 5.131], [5.767, 2.722, 5.13], [1.929, 9.51, 7.056], [5.763, 9.525, 7.046], [9.608, 9.512, 7.034], [0.01, 5.413, 6.988], [3.843, 5.45, 7.057], [7.686, 5.442, 7.073], [3.831, 1.387, 8.978], [7.669, 1.381, 8.996], [0.0, 1.322, 8.882], [9.628, 8.1, 8.907], [5.812, 4.136, 10.869], [7.626, 6.781, 13.04], [2.16, 3.847, 11.048], [7.636, 11.035, 11.006], [-0.804, 14.704, 12.599], [8.474, 11.422, 13.963], [8.91, 10.283, 11.062], [8.207, 8.135, 12.886], [-0.021, 0.411, 10.059], [9.759, 8.91, 10.141], [2.76, 2.792, 11.918], [5.721, 3.273, 12.08], [1.233, 15.295, 14.011], [0.003, 12.24, 5.108], [3.848, 12.229, 5.127], [7.685, 12.226, 5.137], [9.603, 8.151, 5.12], [1.933, 8.151, 5.131], [5.766, 8.158, 5.13], [1.929, 14.946, 7.056], [5.763, 14.961, 7.046], [9.608, 14.947, 7.034], [0.01, 10.849, 6.988], [3.843, 10.886, 7.057], [7.686, 10.877, 7.073], [7.67, 6.817, 8.996], [1.881, 13.593, 8.988], [5.766, 13.622, 8.971], [9.628, 13.536, 8.907], [7.626, 12.216, 13.039], [7.636, 16.471, 11.006], [6.26, 12.318, 13.606], [8.475, 16.858, 13.963], [8.909, 15.718, 11.062], [8.206, 13.571, 12.886], [9.759, 14.346, 10.141], [1.881, 8.157, 8.988], [5.766, 8.185, 8.971], [3.877, 10.875, 10.874], [0.575, 15.488, 12.579], [6.261, 6.884, 13.607], [3.884, 11.698, 12.115], [0.207, 17.035, 12.506], [3.831, 6.823, 8.978], [0.0, 6.758, 8.882], [5.812, 9.571, 10.869], [2.161, 9.283, 11.047], [3.876, 16.311, 10.874], [0.578, 20.924, 12.578], [-0.801, 20.14, 12.599], [-0.02, 5.847, 10.059], [3.883, 17.134, 12.115], [0.208, 22.471, 12.504], [2.76, 8.228, 11.918], [5.721, 8.708, 12.08], [1.236, 20.732, 14.01]], "held_atoms": [0, 1, 2, 3, 4, 5, 6, 7, 8, 9, 10, 11, 12, 13, 14, 15, 16, 17, 18, 19, 20, 21, 22, 23], "kicked_atoms": [52], "direction_of_the_kick": [0, 0, 1], "moves_of_over_0.2_Å_by_the_end_of_the_trial_at_8.576_eV": {"Si 42": [0.13, -0.07, 0.23], "F 44": [0.15, -0.03, 0.38], "H 50": [0.24, -0.08, 0.12], "F 52": [-0.6, 0.18, 3.5], "Si 79": [0.14, -0.08, 0.75], "F 82": [0.19, -0.09, 0.46]}}, "run_times": ["r²SCAN relaxation in VASP (96 atoms): 853 s on 32 vCPUs (AMD EPYC).", "single point in VASP (r²SCAN), 9 runs (95 to 96 atoms): 90 to 484 s each on 32 vCPUs (AMD EPYC, Intel Xeon).", "single points of a free atom or molecule in VASP, in several spin states (r²SCAN), 2 runs (1 atoms): 45 to 84 s each on 16 vCPUs (AMD EPYC).", "a leg of a r²SCAN trajectory in VASP, 8 runs (96 atoms): 823 to 5,301 s each on 32 vCPUs (AMD EPYC, Intel Xeon).", "single points in VASP (r²SCAN, r²SCAN+rVV10, PBEsol, RPBE), 2 runs (95 to 96 atoms): 168 to 337 s each on 32 vCPUs (AMD EPYC).", "single points of a free atom or molecule in VASP, in several spin states (r²SCAN, r²SCAN+rVV10, PBEsol, RPBE) (1 atoms): 59 s on 16 vCPUs (AMD EPYC).", "r²SCAN single point in VASP, with Bader's charges by critic2 (96 atoms): 101 s on 32 vCPUs (AMD EPYC).", "single points in VASP (r²SCAN, HSE06), 2 runs (95 to 96 atoms): 1,594 to 2,081 s each on 32 vCPUs (AMD EPYC).", "single points of a free atom or molecule in VASP, in several spin states (r²SCAN, HSE06) (1 atoms): 47 s on 16 vCPUs (AMD EPYC)."]}